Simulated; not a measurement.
{"formula": "FrNpS2", "space_group": "P6_3/mmc", "property": "magnetic ground state among collinear orders", "method": {"name": "r²SCAN+rVV10", "program": "dft", "known_error": "On compounds of Ce, Yb and the actinides in our tests, it told rightly whether a magnet has a net moment or is an antiferromagnet in 29 of 41, and gave moments to 30 of 43 that have no magnetic order."}, "notes": ["The moments are spins alone, and a site's is that within a sphere whose radius is about 0.4 of its atom's shortest bond.", "Nearly all the compounds of Fr from which the hull is built are copies of like elements' compounds, so a missing competing phase is likelier than usual.", "A partly filled 5f shell has several states in r²SCAN, and a calculation can end in one that is up to 0.1 eV per atom above the lowest, with another gap and another ranking of the magnetic orders.", "The moments on neptunium are the spins alone, without the orbital moment, which opposes the spin and is usually as large or larger. The real moments on neptunium, and their order, may be quite different, or they may vanish.", "r²SCAN puts the filled 5f levels of neptunium too high and the empty ones too low, so the real gap may be much wider than r²SCAN's. Spin–orbit coupling, which is left out, splits the 5f bands of neptunium, and may change the band gap markedly.", "The nearest spins form triangles, whose three spins can't all be opposed. So a non-collinear order, which this search leaves out, may be lower."], "caution": "Some of these results are doubtful; see the notes after them.", "values": {"magnetic_order": "antiferromagnetic", "kind_of_order_is_decided_in_this_method": true, "net_moment_μB_per_formula_unit": 0.0, "site_moments_μB": {"Np": [3.64, -3.64]}, "list_of_orders_from_another_structure_or_filling": [{"order": "spins opposed in none of the Np–Np pairs at 4.19 Å, none at 7.26 Å and half at 8.19 Å", "energy_meV_per_magnetic_atom": -1.4}, {"order": "parallel spins", "energy_meV_per_magnetic_atom": 0}, {"order": "the ground state's order (spins opposed in 2/3 of the Np–Np pairs at 4.19 Å, 2/3 at 7.26 Å and none at 8.19 Å)", "energy_meV_per_magnetic_atom": 8.9}, {"order": "spins opposed in 2/3 of the Np–Np pairs at 4.19 Å, 2/3 at 7.26 Å and all at 8.19 Å", "energy_meV_per_magnetic_atom": 9.9}]}, "structure": {"cell": {"a": 4.2, "c": 16.307}, "sites": [["Fr", "2c", "1/3", "2/3", 0.25], ["Np", "2a", 0, 0, 0], ["S", "4f", "1/3", "2/3", 0.5906]], "relaxed_in": "r²SCAN+rVV10", "starting_structure": "a guess, made by putting other elements into another crystal's structure, with its cell estimated from like compounds, by learned potentials and a fit to DFT's volumes"}, "ground_state": {"method": "r²SCAN+rVV10", "program": "dft", "energy_above_hull_meV_per_atom": 0}, "notes_on_the_results": {"notes": ["By their coarse meshes of k-points, the list's energies can be several meV off.", "The runs in the list of orders had another structure, spin state or filling of the orbitals than the ground state, so their energies don't measure the coupling of its spins.", "Spins are opposed in 2/3 of the Np–Np pairs at 4.20 Å. The spins form alternating (100) layers, 3.6 Å apart.", "This is the lowest state found from 19 collinear starts. The list's distances and energies, per Np, are from rougher runs with fewer k-points, on one structure close to the final one. With the two compared states relaxed and with the full k-points, this state lies 3.8 meV per Np below parallel spins. The order that is lowest in the list ends 3.9 meV per Np above this one. The list leaves out further states, from +10.1 up.", "Parallel spins gain 365 meV per Np on leaving the crystal's symmetry, under which the electrons share a degenerate level's orbitals equally. That comes from filling some of those orbitals rather than others, together with the distortion, and mostly from the filling if the atoms hardly move. The comparison of the orders allows for it.", "Spin–orbit coupling, which the search of orders leaves out, splits an f shell's levels by itself, so the real crystal may gain nothing by distorting.", "Its bands and formation energy have no values with spin–orbit coupling, since the further runs for that didn't find the crystal's gap again, even without the coupling.", "The sizes of their spin moments in μB with the coupling, and in brackets without it, are: Np 3.49 (3.65)."]}}